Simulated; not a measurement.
{"formula": "NbRhCu", "space_group": "I4mm", "property": "orbital make-up of the electronic states", "method": {"name": "r²SCAN, with Löwdin's projections of the states", "program": "our DFT code", "known_error": "In our tests on 61 crystals, our DFT code and VASP agreed within 0.05 eV on a centre and 1 point on a share nine times in ten, but another choice of orbitals often changes a share by 10 to 60% of itself, and typically moves a centre by 0.1 eV, or by 0.3 for an early metal's d and 0.7 for a metal's p."}, "notes": ["Our DFT code projects the states on free atoms' orbitals, made orthogonal by Löwdin's method, and our own script averages over energy, so counts and shares are approximate.", "A shell's centre is the mean energy of the middle 80% of its filled states, over all its element's atoms, and its marks are the means around their 10% and 90% points. Its count includes its share of the bonds, so a formally empty shell has one too.", "Energies are from the Fermi level, and states are counted down to −12 eV, or −17 for Nb 4d. A shell may have gaps between its marks, so its centre is a mean and needn't be a level. Weight in a distant band can pull a mark far out, and the centre too.", "Densities of states are of both spins, and are converged to about 5%, except beside narrow peaks and in dips. Those at the Fermi level are averaged over about 0.1 eV, so beside a steep edge they take in its tail.", "The rest of the states lies in shells that aren't named, such as most elements' outer s, or in no orbital, as between the atoms. Most metals' empty p shells aren't projected on, so their neighbours' counts and shares take in part of that weight."], "values": {"filled_shells": {"Nb 4d": {"electrons_per_atom": 4.2, "centre_eV": -2.97, "lower_mark_eV": -5.2, "upper_mark_eV": -0.5}, "Rh 4d": {"electrons_per_atom": 8.3, "centre_eV": -3.12, "lower_mark_eV": -4.9, "upper_mark_eV": -1.2}, "Cu 3d": {"electrons_per_atom": 9.6, "centre_eV": -3.46, "lower_mark_eV": -4.6, "upper_mark_eV": -2.1}}, "states_at_the_fermi_level_per_eV_per_atom": 0.8, "mean_states_per_eV_per_atom_in_ranges_from_the_fermi_level": {"−1.5 to 0 eV": 0.61, "−0.3 to 0 eV": 0.78, "0 to 0.3 eV": 0.89, "0 to 1.5 eV": 0.72}, "shares_at_the_fermi_level_percent": {"Nb 4d": 54, "Rh 4d": 25, "Cu 3d": 5, "the rest": 16}, "states_at_the_fermi_level_per_eV_per_atom_of_its_element": {"Nb 4d": 1.29, "Rh 4d": 0.6, "Cu 3d": 0.13}}, "structure": {"cell": {"a": 3.274, "c": 8.195}, "sites": [["Nb", "2a", 0, 0, 0], ["Rh", "2a", 0, 0, 0.3409], ["Cu", "2a", 0, 0, 0.6719]], "relaxed_in": "r²SCAN", "starting_structure": "a calculated one from the Alexandria database"}, "ground_state": {"method": "r²SCAN", "program": "our DFT code", "energy_above_hull_meV_per_atom": 52, "magnetic_order": "none"}, "notes_on_the_results": {"notes": ["Within 1.5 eV of the Fermi level the density of states, per eV and atom and averaged over about 0.1 eV, is highest (1.10) at −1.40 eV. Within 1.5 eV of the Fermi level it is lowest (0.31) at −0.70 eV."]}, "run_times": {"this_property": ["Our DFT code, r²SCAN single point with density of states (3 atoms, 12×12×12 k-mesh, 22×22×22 k-mesh for the density of states): 25 s on 4 vCPUs (AMD EPYC)."]}}